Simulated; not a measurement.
{"formula": "FeV(PO4)2F2", "space_group": "P-1", "property": "dielectric response", "method": {"name": "r²SCAN+U (U = 2.5 eV on Fe and 1 eV on V) finite displacements for the vibrations and the Born charges, by forces and Berry phases, and HSE06 perturbation theory for the electronic permittivity, at 0 K, in its magnetic order", "program": "dft", "known_error": "In our tests of this method on magnetic insulators in which HSE06 gave a value, most of them with a U, the electronic permittivity was typically 5% from the measured one (12 crystals, whose mean errors reached 10%), and the static one typically 7% (15, many measured at room temperature, whose mean errors reached 21%)."}, "notes": ["Perturbation theory here doesn't take r²SCAN with spin, so the electronic permittivity is HSE06's, on the same structure.", "The indices and the reflectance, at normal incidence, hold well below the gap and above the vibrations, and the polarisability is by Clausius and Mossotti's relation. A single permittivity is a mean over directions, and the single index and the reflectance follow from the mean electronic permittivity. The principal indices are listed lowest first, and the birefringence is their spread.", "Tensors have x along a and y in the plane of a and b, and a Born tensor is that of the atom at its site's listed position, with a row for each direction of the field. An element's sites are numbered in the structure's order.", "The listed frequencies are harmonic, at Γ and transverse, with each degenerate set given once. Stability away from Γ wasn't calculated.", "The remaining notes are on the crystal's structure and ground state.", "In our tests on oxides, the gap in r²SCAN with a U missed measured ones by 0.5 eV on average, and was about as often too wide as too narrow.", "r²SCAN+U can choose the wrong magnetic order, or give one to a crystal that really has none."], "values": {"static_permittivity": 19.0, "electronic_permittivity": 4.1, "ionic_permittivity": 14.9, "refractive_index": 2.03, "principal_refractive_indices": [1.818, 2.043, 2.197], "birefringence": 0.379, "reflectance_below_the_gap": 0.115, "electronic_polarisability_Å3_per_formula_unit": 19.7, "static_permittivity_tensor": [[30.0, 2.3, -0.8], [2.3, 10.9, 0], [-0.8, 0, 16.2]], "electronic_permittivity_tensor": [[4.78, 0.08, 0.15], [0.08, 3.67, 0.45], [0.15, 0.45, 3.86]], "born_charges_e": [{"site": "Fe", "mean": 4.27, "tensor": [[3.07, 0.02, 0.03], [1.1, 4.78, 0.56], [1.03, -0.85, 4.95]]}, {"site": "V", "mean": 6.42, "tensor": [[8.63, 1.26, 0.77], [-0.31, 5.1, -0.12], [-0.66, 1.55, 5.54]]}, {"site": "P", "mean": 5.18, "tensor": [[6.57, -0.06, -0.04], [0.29, 4.58, 0.83], [0.47, 0.94, 4.4]]}, {"site": "O1", "mean": -2.25, "tensor": [[-1.69, -0.57, -0.41], [-0.85, -3.12, -1.11], [-0.67, -1.2, -1.92]]}, {"site": "O2", "mean": -2.4, "tensor": [[-4.14, 1.53, 1.39], [0.99, -1.48, -0.54], [1.29, -0.89, -1.58]]}, {"site": "O3", "mean": -2.0, "tensor": [[-1.7, 0.53, -0.16], [0.38, -2.23, 0.45], [-0.51, 1.02, -2.08]]}, {"site": "O4", "mean": -2.49, "tensor": [[-4.06, -1.71, -1.75], [-0.9, -1.68, -0.69], [-1.33, -1.03, -1.74]]}, {"site": "F", "mean": -1.38, "tensor": [[-0.83, -0.37, 0.56], [-0.3, -1.01, 0.85], [0.56, 0.82, -2.32]]}], "infrared_active_frequencies_cm-1": [119, 163, 191, 203, 232, 260, 266, 283, 335, 347, 388, 437, 447, 510, 539, 604, 650, 818, 950, 1071, 1123], "permittivity_that_each_adds": [1.09, 0.75, 0.78, 0.85, 2.16, 0.44, 2.77, 1.61, 0.88, 0.68, 0.4, 0.3, 0.4, 0.32, 0.02, 0.03, 0.07, 0.72, 0.35, 0.08, 0.23], "other_optical_frequencies_cm-1": [109, 136, 174, 197, 269, 298, 307, 379, 413, 439, 497, 528, 587, 608, 863, 1038, 1110, 1131], "highest_polar_longitudinal_frequency_cm-1": 1251}, "structure": {"cell": {"a": 4.977, "b": 5.143, "c": 7.241, "alpha": 69.37, "beta": 70.36, "gamma": 87.84}, "sites": [["Fe", "1a", 0, 0, 0], ["V", "1h", 0.5, 0.5, 0.5], ["P", "2i", 0.1336, 0.3692, 0.2484], ["O", "2i", 0.1387, 0.1248, 0.1794], ["O", "2i", 0.1633, 0.6486, 0.5766], ["O", "2i", 0.1843, 0.6525, 0.0759], ["O", "2i", 0.3612, 0.3373, 0.3566], ["F", "2i", 0.3587, 0.1873, 0.7445]], "relaxed_in": "r²SCAN+U (U = 2.5 eV on Fe and 1 eV on V)", "starting_structure": "a calculated one from the Alexandria database"}, "ground_state": {"method": "r²SCAN+U", "program": "dft", "energy_above_hull_meV_per_atom": 41, "magnetic_order": "antiferromagnetic"}, "notes_on_the_results": {"notes": ["Of the 14.9 that the ions add to the mean permittivity, 2.77 comes from the vibration at 266 cm⁻¹ (kinetic energy 48% O and 33% Fe), 2.16 from that at 232 cm⁻¹ (34% Fe, 31% O, 18% F and 14% V) and 1.61 from that at 283 cm⁻¹ (44% O, 26% V, 16% F and 12% Fe). The lowest vibration that adds 0.1 or more is at 119 cm⁻¹ (47% Fe, 23% O and 21% V), and adds 1.09. The polar vibrations' mean frequency, weighted by what each adds and taken over inverse squares, is 233 cm⁻¹.", "The lowest optical vibration's kinetic energy is 65% O, 24% F and 10% P, and the highest one's 69% O and 30% P.", "The structure's symmetry forbids piezoelectricity.", "For comparison, the crystal was relaxed again and calculated wholly in PBEsol, with a U of 3.5 eV on Fe and 2.4 eV on V. Its volume there is 1.5% larger. Its gap on the k-mesh is then 1.39 eV. That gives a mean electronic permittivity of 5.23 and a static one of 21.9, with the lowest vibration at 99 cm⁻¹. That relaxation, and any run in PBEsol with phonons or Berry phases, count in this record's times, but not in its values."]}, "run_times": {"this_property": ["r²SCAN+U finite-difference Γ-point phonons with their ground state (28 atoms, 48 k-points, spin-polarised): 20 min on 16 vCPUs (Intel Xeon).", "r²SCAN+U single point with Berry-phase polarisation, 43 runs (28 atoms, 4×4×4 k-mesh, spin-polarised): 12 to 62 s each on 16 vCPUs, summing to 18 min.", "HSE06 single point (28 atoms, 3×3×3 k-mesh, spin-polarised): 2.2 min on 16 vCPUs (Intel Xeon).", "HSE06 DFPT permittivity and Born charges with their ground state (28 atoms, 3×3×3 k-mesh, further k-points of its own for the field's response, spin-polarised): 28 min on 32 vCPUs (Intel Xeon).", "PBEsol+U single point, 2 runs (28 atoms, spin-polarised): 12 s (36 k-points) and 25 s (120 k-points) on 16 vCPUs (AMD EPYC).", "PBEsol+U relaxation (28 atoms, 36 k-points, spin-polarised, 7 steps): 21 s on 16 vCPUs (AMD EPYC).", "PBEsol+U single point with band energies, 3 runs (28 atoms, 120 k-points, spin-polarised): from 24 s (bands at 15 k-points) to 39 s (bands at 141 k-points) on 16 vCPUs (AMD EPYC), summing to 93 s.", "PBEsol+U DFPT Γ-point phonons, permittivity and Born charges with their ground state (28 atoms, 90 k-points, further k-points of its own for the field's response, spin-polarised): 6.6 min on 16 vCPUs (AMD EPYC).", "Together these used 28 vCPU-hours."]}}